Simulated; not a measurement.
{"reaction": "Ti(OtBu)4 → Ti(OH)(OtBu)3 + Me2C=CH2", "what": "Loss of an alkene from OtBu in tetrakis(tert-butoxo)titanium, in the gas", "ligands": {"OtBu": "tert-butoxo", "OH": "hydroxo"}, "about": "Each species is calculated as one uncharged molecule in vacuum, in its lowest form found, whatever its form in a real solid, liquid or vapour. Molecules are chosen to fill series, and some have never been made.", "series": ["Loss of an alkene from OtBu in M(OtBu)4, in the gas", "Loss of an alkene from X in TiX4, in the gas", "Loss of an alkene from OtBu in Ti(OtBu)3Z, in the gas", "Loss of an alkene from OtBu in Ti(OtBu)Z3, in the gas"], "method": {"program": "The DFT code, in Gaussian basis sets, with all electrons and scalar relativity (X2C).", "structures": "Shapes, conformers and spins were searched with the learned potential OrbMol-v2. The lowest few of each spin were then relaxed in PBE0-D3(BJ), which also gave the harmonic vibrations. That used x2c-TZVPPall on C and H, and the energies' basis on other atoms.", "energies": "Single points on those structures, each with a search for lower electronic states, in x2c-TZVPPall (quadruple zeta from K on) with added diffuse functions, and with no counterpoise correction. Open shells are unrestricted, and so is a singlet where that lowers it. Each species has the spin that is lowest in ωB97M-V, which is the main method. ωB97M(2) is a double hybrid.", "thermal_terms": "An ideal gas at 1 bar, of rigid rotors with PBE0-D3(BJ)'s unscaled harmonic vibrations. The entropy of modes under about 100 cm⁻¹ is damped by Grimme's formula. Only one conformer counts, so entropies and free energies of floppy molecules are rough. All the methods share these terms, and the spin–orbit shift.", "charges_and_bond_orders": "Intrinsic charges and spin populations come from the DFT code's own form of intrinsic atomic orbitals, and bond orders are Wiberg–Mayer indices in similar orbitals.", "spin_orbit_coupling": "Only degenerate radicals' first-order lowering is counted, from their PBE0 orbitals, or for a free atom from the DFT code's built-in PBE atom."}, "check_against_measurements": "This kind of step is unchecked, as the check had no such case. On 16 measured enthalpies of reductive elimination (of H2, CH4, SiH4 or a halogen, mostly from groups 13 and 14), ωB97M-V is off by a mean of 11 kJ/mol (3.7%), and passes the marks that were set beforehand.", "check_of_the_search": "Of 139 random reactions that were searched again, with 2.5 times the effort and other random starts, 0 of 263 species and 2 of 32 saddles came out over 4 kJ/mol lower. The largest fall in a barrier was 41 kJ/mol (13%). The reaction enthalpies moved by a mean of 0.1 kJ/mol (0.04%). That leaves out 1 whose repeat hadn't ended.", "products_less_reactants": {"enthalpy_at_298_K_kJ_per_mol": {"ωB97M-V": 76.8, "PBE0-D3(BJ)": 82.1, "r²SCAN-D4": 78.9, "ωB97M(2)": 81.8}, "agreement": "The 4 values agree on its sign. They span 5 kJ/mol, or 7% of ωB97M-V's.", "its_parts_kJ_per_mol": {"ωB97M-V electronic energy": 87.2, "spin–orbit shift": 0.0, "PBE0-D3(BJ) zero-point energy": -12.9, "heating to 298 K": 2.4}, "PBE0-D3(BJ)_entropy_at_298_K_J_per_mol_K": 195, "ωB97M-V_Gibbs_energy_at_1_bar_kJ_per_mol": {"298 K": 19, "500 K": -23, "700 K": -66}, "D3(BJ)_dispersion's_part_of_PBE0's_value_kJ_per_mol": 21.3}, "barrier": {"path": "One step, in the reactant's spin, in which a hydrogen moves from the alkyl group's second carbon to the ligand's donor atom, whose bond to that group breaks. No other mechanism was searched, and one may be faster.", "search": "It's the lowest found in 48 tries with the learned potential OrbMol-v2, refined in PBE0-D3(BJ). It was followed downhill to both sides in PBE0-D3(BJ) too.", "check_against_measurements": "This kind of step is unchecked, as the check had no such case. A check on 9 measured activation energies (of β-hydride elimination from alkyls of B, Al and Ga, and of the decay of SiH4, Si2H6 and GeH4) missed its marks, as only 5 gave a saddle in PBE0. With ωB97M-V added for such saddles, 9 of the same cases give one, and ωB97M-V is off by a mean of 10 kJ/mol (6.3%), and most on Si2H6, whose saddle lies under its products. Its changes between like molecules are 83% off, and too few are clear for a verdict.", "from_the_separate_reactants_to_the_saddle_without_tunnelling": {"enthalpy_at_298_K_kJ_per_mol": {"ωB97M-V": 221.8, "PBE0-D3(BJ)": 221.3, "r²SCAN-D4": 203.7, "ωB97M(2)": 220.2}, "agreement": "The 4 values agree on its sign. They span 18 kJ/mol, or 8% of ωB97M-V's.", "its_parts_kJ_per_mol": {"ωB97M-V electronic energy": 239.5, "spin–orbit shift": 0.0, "PBE0-D3(BJ) zero-point energy": -18.2, "heating to 298 K": 0.5}, "PBE0-D3(BJ)_entropy_at_298_K_J_per_mol_K": 6, "ωB97M-V_Gibbs_energy_at_1_bar_kJ_per_mol": {"298 K": 220, "500 K": 218, "700 K": 216}, "D3(BJ)_dispersion's_part_of_PBE0's_value_kJ_per_mol": -2.6}, "saddle_in_PBE0-D3(BJ)": {"imaginary_wavenumber_cm⁻¹": 952, "breaking": [{"bond": "C–H", "length_Å": 1.191, "order": 0.59}, {"bond": "O–C", "length_Å": 2.376, "order": 0.14}], "forming": [{"bond": "O–H", "length_Å": 1.568, "order": 0.17}], "moving_hydrogen's_intrinsic_charge_e": 0.32, "centre's_intrinsic_charge_e": 1.44, "atoms_Å": "Ti 0.000 0.000 0.000; C 2.743 -2.551 -0.093; C 3.076 -1.580 0.959; C 3.639 -0.287 0.542; C 2.957 -1.916 2.330; O 0.850 -0.800 1.249; H 3.697 -2.939 -0.475; H 2.158 -3.386 0.285; H 2.233 -2.049 -0.919; H 4.684 -0.480 0.265; H 3.122 0.089 -0.343; H 3.629 0.445 1.347; H 1.857 -1.466 2.249; H 2.872 -2.970 2.572; H 3.518 -1.309 3.034; C -1.454 -3.218 -0.126; C -2.319 -1.970 0.013; C -3.528 -2.056 -0.909; C -2.762 -1.797 1.461; O -1.573 -0.844 -0.369; H -2.009 -4.118 0.149; H -1.111 -3.324 -1.158; H -0.581 -3.132 0.524; H -4.126 -1.147 -0.824; H -3.202 -2.156 -1.946; H -4.157 -2.913 -0.658; H -3.353 -0.886 1.563; H -1.886 -1.715 2.108; H -3.366 -2.644 1.796; C -0.660 4.005 1.023; C -0.236 2.631 1.524; C -1.176 2.152 2.625; C 1.198 2.674 2.041; O -0.313 1.742 0.442; H 0.002 4.331 0.219; H -0.627 4.747 1.824; H -1.678 3.960 0.630; H -0.872 1.161 2.968; H -2.195 2.084 2.240; H -1.170 2.834 3.478; H 1.496 1.677 2.374; H 1.298 3.368 2.878; H 1.872 2.992 1.243; C 0.508 -1.146 -3.536; C 0.928 0.148 -2.849; C -0.157 1.206 -3.022; C 2.247 0.651 -3.419; O 1.129 -0.119 -1.478; H 0.344 -0.994 -4.605; H -0.417 -1.516 -3.090; H 1.281 -1.908 -3.412; H -1.110 0.842 -2.630; H 0.111 2.115 -2.480; H -0.298 1.455 -4.076; H 3.029 -0.098 -3.276; H 2.164 0.861 -4.488; H 2.549 1.568 -2.909"}}, "rates": {"method": "Transition-state theory for this one path, with no tunnelling or recrossing. It's capped where the step or its reverse would outrun the collisions of hard spheres 5 Å across. It's the forward rate alone, in the high-pressure limit, so a small molecule at a reactor's pressure can be far slower, and a surface far faster. The rates aren't checked against measurements, and an error of 10 kJ/mol changes one 8-fold at 300 °C. The methods share their entropies, whose error can be tenfold too, and isn't in the spread.", "200 °C": {"log10_of_the_rate_per_s": {"ωB97M-V": -11.1, "PBE0-D3(BJ)": -11.1, "r²SCAN-D4": -9.1, "ωB97M(2)": -10.9}, "spread_across_methods_in_powers_of_ten": 2.0, "in_ωB97M-V": {"set_by": "the saddle", "ΔH_kJ_per_mol": 222, "log10_of_the_prefactor_of_exp(−ΔH/RT)_per_s": 13.4}}, "300 °C": {"log10_of_the_rate_per_s": {"ωB97M-V": -6.7, "PBE0-D3(BJ)": -6.7, "r²SCAN-D4": -5.1, "ωB97M(2)": -6.6}, "spread_across_methods_in_powers_of_ten": 1.6, "in_ωB97M-V": {"set_by": "the saddle", "ΔH_kJ_per_mol": 222, "log10_of_the_prefactor_of_exp(−ΔH/RT)_per_s": 13.5}}, "400 °C": {"log10_of_the_rate_per_s": {"ωB97M-V": -3.6, "PBE0-D3(BJ)": -3.6, "r²SCAN-D4": -2.2, "ωB97M(2)": -3.5}, "spread_across_methods_in_powers_of_ten": 1.4, "in_ωB97M-V": {"set_by": "the saddle", "ΔH_kJ_per_mol": 222, "log10_of_the_prefactor_of_exp(−ΔH/RT)_per_s": 13.6}}}, "species": [{"species": "Ti(OtBu)4", "name": "tetrakis(tert-butoxo)titanium", "formula": "C16H36O4Ti", "spin": "singlet", "starts_relaxed": {"by the learned potential": 48, "by DFT, until clearly higher": 2}, "in_PBE0-D3(BJ)": {"bonds_to_the_centre": [{"ligand": "OtBu", "count": 3, "distances_Å": {"Ti–O": 1.784}, "bond_order": 0.99, "relaxed_force_constant_N_per_m": 359, "ligand's_intrinsic_charge_e": -0.36}, {"ligand": "OtBu", "count": 1, "distances_Å": {"Ti–O": 1.801}, "bond_order": 0.95, "relaxed_force_constant_N_per_m": 336, "ligand's_intrinsic_charge_e": -0.38}], "angles_degrees": {"O–Ti–O": [108, 109, 110, 111]}, "centre's_charge_e": {"intrinsic": 1.48, "Bader": 2.32}, "dipole_moment_D": 1.62, "highest_filled_level_eV": -7.27, "orbital_gap_eV": 6.83, "zero_point_energy_kJ_per_mol": 1320.4, "entropy_at_298_K_J_per_mol_K": 778, "strongest_harmonic_infrared_bands_[cm⁻¹,km/mol]": [[1038, 605], [1048, 558], [1052, 402], [1215, 763], [3135, 497]], "atoms_Å": "Ti 0.000 0.000 0.000; C 2.161 -3.072 0.700; C 2.250 -1.683 1.317; C 3.409 -0.900 0.715; C 2.390 -1.777 2.829; O 1.049 -0.998 1.042; H 3.067 -3.646 0.899; H 1.310 -3.615 1.116; H 2.029 -2.996 -0.381; H 4.359 -1.404 0.902; H 3.273 -0.797 -0.363; H 3.454 0.100 1.150; H 1.535 -2.307 3.254; H 3.301 -2.311 3.103; H 2.428 -0.779 3.268; C -1.904 -3.122 -0.678; C -2.394 -1.944 0.153; C -3.822 -1.579 -0.224; C -2.292 -2.261 1.638; O -1.581 -0.828 -0.130; H -2.516 -4.008 -0.498; H -1.952 -2.881 -1.741; H -0.870 -3.360 -0.422; H -4.152 -0.713 0.353; H -3.879 -1.326 -1.284; H -4.502 -2.409 -0.026; H -2.638 -1.413 2.230; H -1.255 -2.468 1.907; H -2.900 -3.132 1.892; C -1.002 3.628 1.712; C -0.336 2.285 1.979; C -1.200 1.434 2.900; C 1.049 2.481 2.579; O -0.191 1.631 0.738; H -0.392 4.217 1.025; H -1.129 4.191 2.638; H -1.982 3.476 1.258; H -0.723 0.468 3.081; H -2.176 1.259 2.442; H -1.352 1.927 3.862; H 1.527 1.513 2.740; H 0.991 3.003 3.537; H 1.673 3.066 1.901; C 1.172 -1.611 -3.117; C 0.744 -0.156 -2.986; C -0.656 0.044 -3.550; C 1.740 0.760 -3.682; O 0.735 0.193 -1.620; H 1.207 -1.915 -4.165; H 0.469 -2.261 -2.593; H 2.164 -1.752 -2.685; H -1.372 -0.580 -3.012; H -0.961 1.086 -3.439; H -0.690 -0.218 -4.609; H 2.734 0.630 -3.252; H 1.791 0.540 -4.750; H 1.444 1.802 -3.554"}}, {"species": "Ti(OH)(OtBu)3", "name": "tris(tert-butoxo)(hydroxo)titanium", "formula": "C12H28O4Ti", "spin": "singlet", "starts_relaxed": {"by the learned potential": 48, "by DFT, until clearly higher": 2}, "in_PBE0-D3(BJ)": {"bonds_to_the_centre": [{"ligand": "OH", "count": 1, "distances_Å": {"Ti–O": 1.825}, "bond_order": 0.93, "relaxed_force_constant_N_per_m": 332, "ligand's_intrinsic_charge_e": -0.43}, {"ligand": "OtBu", "count": 3, "distances_Å": {"Ti–O": 1.781}, "bond_order": 1.0, "relaxed_force_constant_N_per_m": 359, "ligand's_intrinsic_charge_e": -0.35}], "angles_degrees": {"O–Ti–O": [107, 108, 110, 111]}, "centre's_charge_e": {"intrinsic": 1.5, "Bader": 2.33}, "dipole_moment_D": 2.27, "highest_filled_level_eV": -7.56, "orbital_gap_eV": 7.0, "zero_point_energy_kJ_per_mol": 1024.2, "entropy_at_298_K_J_per_mol_K": 683, "strongest_harmonic_infrared_bands_[cm⁻¹,km/mol]": [[730, 192], [1047, 589], [1052, 465], [1213, 464], [3137, 260]], "atoms_Å": "Ti 0.000 0.000 0.000; O -0.614 0.970 -1.419; H -0.839 0.636 -2.286; C -1.627 1.026 3.071; C -0.171 1.351 2.770; C 0.758 0.481 3.606; C 0.115 2.825 3.011; O 0.078 1.092 1.405; H -1.833 -0.023 2.848; H -1.858 1.212 4.121; H -2.284 1.642 2.456; H 0.607 0.663 4.672; H 0.569 -0.575 3.407; H 1.799 0.700 3.364; H 1.153 3.053 2.765; H -0.063 3.089 4.055; H -0.529 3.440 2.380; C 3.504 0.710 0.152; C 3.016 -0.698 -0.157; C 3.314 -1.637 1.004; C 3.641 -1.217 -1.443; O 1.619 -0.663 -0.347; H 3.269 1.380 -0.677; H 3.014 1.092 1.049; H 4.584 0.721 0.312; H 4.389 -1.706 1.181; H 2.837 -1.274 1.915; H 2.935 -2.637 0.787; H 3.394 -0.555 -2.274; H 3.262 -2.214 -1.671; H 4.728 -1.270 -1.352; C -0.588 -3.525 -0.584; C -1.225 -2.766 0.572; C -2.715 -3.058 0.656; C -0.534 -3.112 1.883; O -1.077 -1.382 0.337; H -0.674 -4.603 -0.435; H -1.082 -3.266 -1.522; H 0.469 -3.266 -0.666; H -3.166 -2.485 1.468; H -2.893 -4.119 0.839; H -3.207 -2.777 -0.276; H 0.528 -2.870 1.826; H -0.977 -2.545 2.704; H -0.634 -4.176 2.107"}}, {"species": "Me2C=CH2", "name": "isobutene", "formula": "C4H8", "smiles": "C=C(C)C", "spin": "singlet"}], "run_times": ["search over shapes, conformers and spins, with the learned potential OrbMol-v2, 3 runs (12 to 57 atoms): 18 to 612 s each on 4 vCPUs (AMD EPYC, Intel Xeon).", "PBE0-D3(BJ) relaxations and vibrations, in the DFT code (57 atoms): 736 s on 32 vCPUs (AMD EPYC).", "single points in four functionals, with PBE0's charges and bond orders, in the DFT code, 2 runs (57 atoms): 264 to 304 s each on 32 vCPUs (AMD EPYC).", "PBE0-D3(BJ) relaxations and vibrations, in the DFT code (45 atoms): 835 s on 16 vCPUs (AMD EPYC).", "single points in four functionals, with PBE0's charges and bond orders, in the DFT code (45 atoms): 268 s on 16 vCPUs (AMD EPYC).", "PBE0-D3(BJ) relaxations and vibrations, in the DFT code (12 atoms): 16 s on 4 vCPUs (AMD EPYC).", "single points in four functionals, with PBE0's charges and bond orders, in the DFT code (12 atoms): 53 s on 4 vCPUs (AMD EPYC).", "search for the saddle point, with the learned potential OrbMol-v2 (57 atoms): 3,558 s on 4 vCPUs (AMD EPYC).", "PBE0-D3(BJ) saddle search and vibrations, in the DFT code (57 atoms): 1,285 s on 32 vCPUs (AMD EPYC)."]}